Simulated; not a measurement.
{"formula": "CrNi5As", "space_group": "P4/mmm", "property": "magnetic moments under pressure", "method": {"name": "r²SCAN, from cells of slightly less and more volume with the shape and atoms relaxed, at 0 K", "program": "dft", "known_error": "In our tests of r²SCAN on three strongly magnetic metals, the net moment's fall with pressure was within 12% of the measured one in two of them, but three times too small in YFe₂, and in 29 crystals whose d ln m/d ln V was 1 or more, another meta-GGA found no magnetic order in half, and typically differed by a factor of two in the rest."}, "notes": ["The remaining notes are on the crystal's structure and ground state.", "r²SCAN puts the magnetic metals Cr, Fe and Co too low in energy beside many of their compounds, so one that has been made can seem unstable, most of all where that element is among its competing phases.", "r²SCAN can give a metal moments that are too large, or that the real one lacks, and can choose the wrong order."], "structure": {"cell": {"a": 3.592, "c": 6.491}, "sites": [["Cr", "1a", 0, 0, 0], ["Ni", "1c", 0.5, 0.5, 0], ["Ni", "4i", 0, 0.5, 0.2707], ["As", "1d", 0.5, 0.5, 0.5]], "relaxed_in": "r²SCAN", "starting_structure": "a calculated one from the Alexandria database"}, "values": {"log_moment_slope_with_log_volume": 0.65, "hydrostatic_bulk_modulus_GPa": 184}, "ground_state": {"method": "r²SCAN", "program": "dft", "energy_above_hull_meV_per_atom": 82, "magnetic_order": "ferromagnetic"}, "notes_on_the_results": {"notes": ["With 2% less and more volume (steps of 0.02 in ln V), and the shape and atoms relaxed, in the same magnetic order, the pressure changes by +3.85 and −3.49 GPa, which is a bulk modulus of 184 GPa. Each 1% of volume changes a by 0.34% and c by 0.32%.", "The integral of the spin density's size, which is 0.54 μB per atom, changes by −1.26% when squeezed and by +1.32% when stretched, so d ln m/d ln V is 0.65. The net moment changes by −0.012 and +0.012 μB per formula unit."]}, "run_times": {"this_property": ["r²SCAN relaxation in a fixed cell, 7 runs (7 atoms, 980 k-points, spin-polarised): from 10 s to 20 s (both of those: 3 steps) on 16 vCPUs, summing to 1.7 min."]}}